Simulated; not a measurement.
{"series": "the core lines of amorphous HfO₂ on monolayer MoS₂ and of stacks of the same bonding, by the sheet's metal", "what_changes": "the sheet's metal", "about": "These values are gathered from the members' own records, and the series may have further members that aren't given here. A pair of members is compared in the methods that have both. The methods disagree on it if two put it in opposite orders, each by more than any stated margin, and it's otherwise too close to tell if one is within that margin. Signs are counted likewise. A percentage is null where the mean size is within the margin. Agreement between methods doesn't show that they're right.", "quantities": [{"quantity": "the mean Hf 4f binding energy from the valence edge of the first layer, less that of gaseous HfF₄ from the vacuum, in eV, in layer 2", "methods_and_checks": [{"for": ["Mo (amorphous HfO₂, in a stack of amorphous HfO₂ on monolayer MoS₂)"], "about": "XPS binding energies by ΔSCF in VASP 6.6.1, with plane waves to 420 eV and PAW potentials, in the screened hybrid HSE06, the meta-GGA r²SCAN and the GGA PBEsol, each self-consistent. A binding energy is the total energy with one core electron taken from one atom, less the ground state's, with the atoms held. The valence electrons relax about the hole. The hole is spherical and has no spin, and the other core electrons are frozen, so there are no multiplets, spin–orbit splittings, satellites or widths. The structures were relaxed beforehand in our DFT code's HSE06 with D3(BJ). The runs have the one k-point (¼, ¼, ¼). The electron leaves the cell, and the hole's periodic images are removed by this study's own solution of Komsa and Pasquarello's model, with the layers' calculated optical permittivities. That leaves a lone hole at its nearest interface, with the thick layer on each side going on for ever, and with any layer of under 8.5 Å between them as it is. No layer has free carriers. That model has 0.9 Å of vacuum on each side of the monolayer, which best fitted the calculated potential about holes in such stacks. Each binding energy is calculated as a difference from the same line in a gas. A shift uses no measured value. The valence edge of monolayer MoS₂ is the lone sheet's, at the layer's middle in the clean stack, in each functional's own bands, and a crystal's includes spin–orbit coupling. Its distance from this cell's last filled level is our DFT code's, with r²SCAN's for PBEsol. A measurement from the Fermi level is higher by that level's height over the edge. Against measurements, this study's HSE06 values (r²SCAN's at metals) were off on average by 0.32 eV (28.4%) in 55 shifts of atoms at interfaces or defects (with the right sign in 50 of the 51 of 0.3 eV or more), 0.33 eV (12.1%) in 16 shifts between layers (with the right sign in 16 of the 16 of 0.3 eV or more) and 0.42 eV (42% of a typical shift of 1 eV) in 38 lines counted from another element's or from a metal's Fermi level. Our marks are 25% with nine right signs in ten for each of the first two groups, and 0.5 eV for the third. By those, the first misses. Without GeO₂'s values, whose miss led us to change Ge's PAW file, the first group was 0.29 eV (26.6%) off, and the first misses. 49 more measured values have no calculated one. A measured peak's assignment to a bonding is itself often inferred, and some were measured on another shell, as Ga's and Ge's 3d. As a test of the frozen core, HSE06's shifts between gas molecules were set against all-electron ΔSCF in PySCF: Hf 4f was, on average over 3 shifts, 0.29 eV (21%) too large. Each value is a layer's mean, in one small model, and atoms of one bonding differ by a few tenths of an eV in a glass. The core is frozen but for the hole."}, {"for": ["W (amorphous HfO₂, in a stack of amorphous HfO₂ on monolayer WS₂)"], "about": "XPS binding energies by ΔSCF in VASP 6.6.1, with plane waves to 420 eV and PAW potentials, in the screened hybrid HSE06, the meta-GGA r²SCAN and the GGA PBEsol, each self-consistent. A binding energy is the total energy with one core electron taken from one atom, less the ground state's, with the atoms held. The valence electrons relax about the hole. The hole is spherical and has no spin, and the other core electrons are frozen, so there are no multiplets, spin–orbit splittings, satellites or widths. The structures were relaxed beforehand in our DFT code's HSE06 with D3(BJ). The runs have the one k-point (¼, ¼, ¼). The electron leaves the cell, and the hole's periodic images are removed by this study's own solution of Komsa and Pasquarello's model, with the layers' calculated optical permittivities. That leaves a lone hole at its nearest interface, with the thick layer on each side going on for ever, and with any layer of under 8.5 Å between them as it is. No layer has free carriers. That model has 0.9 Å of vacuum on each side of the monolayer, which best fitted the calculated potential about holes in such stacks. Each binding energy is calculated as a difference from the same line in a gas. A shift uses no measured value. The valence edge of monolayer WS₂ is the lone sheet's, at the layer's middle in the clean stack, in each functional's own bands, and a crystal's includes spin–orbit coupling. Its distance from this cell's last filled level is our DFT code's, with r²SCAN's for PBEsol. A measurement from the Fermi level is higher by that level's height over the edge. Against measurements, this study's HSE06 values (r²SCAN's at metals) were off on average by 0.32 eV (28.4%) in 55 shifts of atoms at interfaces or defects (with the right sign in 50 of the 51 of 0.3 eV or more), 0.33 eV (12.1%) in 16 shifts between layers (with the right sign in 16 of the 16 of 0.3 eV or more) and 0.42 eV (42% of a typical shift of 1 eV) in 38 lines counted from another element's or from a metal's Fermi level. Our marks are 25% with nine right signs in ten for each of the first two groups, and 0.5 eV for the third. By those, the first misses. Without GeO₂'s values, whose miss led us to change Ge's PAW file, the first group was 0.29 eV (26.6%) off, and the first misses. 49 more measured values have no calculated one. A measured peak's assignment to a bonding is itself often inferred, and some were measured on another shell, as Ga's and Ge's 3d. As a test of the frozen core, HSE06's shifts between gas molecules were set against all-electron ΔSCF in PySCF: Hf 4f was, on average over 3 shifts, 0.29 eV (21%) too large. Each value is a layer's mean, in one small model, and atoms of one bonding differ by a few tenths of an eV in a glass. The core is frozen but for the hole."}], "members": [{"member": "Mo (amorphous HfO₂, in a stack of amorphous HfO₂ on monolayer MoS₂)", "HSE06": -10.77, "r²SCAN": -10.34, "PBEsol": -10.14}, {"member": "W (amorphous HfO₂, in a stack of amorphous HfO₂ on monolayer WS₂)", "HSE06": -10.35, "r²SCAN": -10.0, "PBEsol": -9.82}], "agreement": {"margin": 0.1, "all methods": {"on_each_member's_sign": {"agree": 2, "disagree": 0}, "on_each_pair's_order": {"agree": 1, "disagree": 0}}, "r²SCAN against HSE06": {"on_each_member's_sign": {"agree": 2, "disagree": 0}, "on_each_pair's_order": {"agree": 1, "disagree": 0}, "mean_difference": 0.39, "mean_absolute_difference_as_percent_of_the_mean_size": 3.7, "mean_absolute_difference_in_changes_between_members_as_percent_of_their_mean_size": 19.0}, "PBEsol against HSE06": {"on_each_member's_sign": {"agree": 2, "disagree": 0}, "on_each_pair's_order": {"agree": 1, "disagree": 0}, "mean_difference": 0.58, "mean_absolute_difference_as_percent_of_the_mean_size": 5.5, "mean_absolute_difference_in_changes_between_members_as_percent_of_their_mean_size": 23.8}}}, {"quantity": "the mean O 1s binding energy from the valence edge of the first layer, in eV, in layer 2", "methods_and_checks": [{"for": ["Mo (amorphous HfO₂, in a stack of amorphous HfO₂ on monolayer MoS₂)"], "about": "XPS binding energies by ΔSCF in VASP 6.6.1, with plane waves to 420 eV and PAW potentials, in the screened hybrid HSE06, the meta-GGA r²SCAN and the GGA PBEsol, each self-consistent. A binding energy is the total energy with one core electron taken from one atom, less the ground state's, with the atoms held. The valence electrons relax about the hole. The hole is spherical and has no spin, and the other core electrons are frozen, so there are no multiplets, spin–orbit splittings, satellites or widths. The structures were relaxed beforehand in our DFT code's HSE06 with D3(BJ). The runs have the one k-point (¼, ¼, ¼). The electron leaves the cell, and the hole's periodic images are removed by this study's own solution of Komsa and Pasquarello's model, with the layers' calculated optical permittivities. That leaves a lone hole at its nearest interface, with the thick layer on each side going on for ever, and with any layer of under 8.5 Å between them as it is. No layer has free carriers. That model has 0.9 Å of vacuum on each side of the monolayer, which best fitted the calculated potential about holes in such stacks. Each binding energy is calculated as a difference from the same line in a gas, and put on an absolute scale by the measured O 1s at 539.9 eV in H₂O (as given in Huang, J. Chem. Theory Comput., 20, 7990, 2024). A shift uses no measured value. The valence edge of monolayer MoS₂ is the lone sheet's, at the layer's middle in the clean stack, in each functional's own bands, and a crystal's includes spin–orbit coupling. Its distance from this cell's last filled level is our DFT code's, with r²SCAN's for PBEsol. A measurement from the Fermi level is higher by that level's height over the edge. Against measurements, this study's HSE06 values (r²SCAN's at metals) were off on average by 0.32 eV (28.4%) in 55 shifts of atoms at interfaces or defects (with the right sign in 50 of the 51 of 0.3 eV or more), 0.33 eV (12.1%) in 16 shifts between layers (with the right sign in 16 of the 16 of 0.3 eV or more) and 0.42 eV (42% of a typical shift of 1 eV) in 38 lines counted from another element's or from a metal's Fermi level. Our marks are 25% with nine right signs in ten for each of the first two groups, and 0.5 eV for the third. By those, the first misses. Without GeO₂'s values, whose miss led us to change Ge's PAW file, the first group was 0.29 eV (26.6%) off, and the first misses. 49 more measured values have no calculated one. A measured peak's assignment to a bonding is itself often inferred, and some were measured on another shell, as Ga's and Ge's 3d. Of the shifts in the first two groups, O's 12 were 0.50 eV (32.1%) off. As a test of the frozen core, HSE06's shifts between gas molecules were set against all-electron ΔSCF in PySCF: O 1s was, on average over 15 shifts, 0.02 eV (1%) off. Each value is a layer's mean, in one small model, and atoms of one bonding differ by a few tenths of an eV in a glass. The core is frozen but for the hole."}, {"for": ["W (amorphous HfO₂, in a stack of amorphous HfO₂ on monolayer WS₂)"], "about": "XPS binding energies by ΔSCF in VASP 6.6.1, with plane waves to 420 eV and PAW potentials, in the screened hybrid HSE06, the meta-GGA r²SCAN and the GGA PBEsol, each self-consistent. A binding energy is the total energy with one core electron taken from one atom, less the ground state's, with the atoms held. The valence electrons relax about the hole. The hole is spherical and has no spin, and the other core electrons are frozen, so there are no multiplets, spin–orbit splittings, satellites or widths. The structures were relaxed beforehand in our DFT code's HSE06 with D3(BJ). The runs have the one k-point (¼, ¼, ¼). The electron leaves the cell, and the hole's periodic images are removed by this study's own solution of Komsa and Pasquarello's model, with the layers' calculated optical permittivities. That leaves a lone hole at its nearest interface, with the thick layer on each side going on for ever, and with any layer of under 8.5 Å between them as it is. No layer has free carriers. That model has 0.9 Å of vacuum on each side of the monolayer, which best fitted the calculated potential about holes in such stacks. Each binding energy is calculated as a difference from the same line in a gas, and put on an absolute scale by the measured O 1s at 539.9 eV in H₂O (as given in Huang, J. Chem. Theory Comput., 20, 7990, 2024). A shift uses no measured value. The valence edge of monolayer WS₂ is the lone sheet's, at the layer's middle in the clean stack, in each functional's own bands, and a crystal's includes spin–orbit coupling. Its distance from this cell's last filled level is our DFT code's, with r²SCAN's for PBEsol. A measurement from the Fermi level is higher by that level's height over the edge. Against measurements, this study's HSE06 values (r²SCAN's at metals) were off on average by 0.32 eV (28.4%) in 55 shifts of atoms at interfaces or defects (with the right sign in 50 of the 51 of 0.3 eV or more), 0.33 eV (12.1%) in 16 shifts between layers (with the right sign in 16 of the 16 of 0.3 eV or more) and 0.42 eV (42% of a typical shift of 1 eV) in 38 lines counted from another element's or from a metal's Fermi level. Our marks are 25% with nine right signs in ten for each of the first two groups, and 0.5 eV for the third. By those, the first misses. Without GeO₂'s values, whose miss led us to change Ge's PAW file, the first group was 0.29 eV (26.6%) off, and the first misses. 49 more measured values have no calculated one. A measured peak's assignment to a bonding is itself often inferred, and some were measured on another shell, as Ga's and Ge's 3d. Of the shifts in the first two groups, O's 12 were 0.50 eV (32.1%) off. As a test of the frozen core, HSE06's shifts between gas molecules were set against all-electron ΔSCF in PySCF: O 1s was, on average over 15 shifts, 0.02 eV (1%) off. Each value is a layer's mean, in one small model, and atoms of one bonding differ by a few tenths of an eV in a glass. The core is frozen but for the hole."}], "members": [{"member": "Mo (amorphous HfO₂, in a stack of amorphous HfO₂ on monolayer MoS₂)", "HSE06": 528.33, "r²SCAN": 528.68, "PBEsol": 529.02}, {"member": "W (amorphous HfO₂, in a stack of amorphous HfO₂ on monolayer WS₂)", "HSE06": 528.76, "r²SCAN": 529.04, "PBEsol": 529.35}], "agreement": {"margin": 0.1, "all methods": {"on_each_member's_sign": {"agree": 2, "disagree": 0}, "on_each_pair's_order": {"agree": 1, "disagree": 0}}, "r²SCAN against HSE06": {"on_each_member's_sign": {"agree": 2, "disagree": 0}, "on_each_pair's_order": {"agree": 1, "disagree": 0}, "mean_difference": 0.315, "mean_absolute_difference_as_percent_of_the_mean_size": 0.1, "mean_absolute_difference_in_changes_between_members_as_percent_of_their_mean_size": 16.3}, "PBEsol against HSE06": {"on_each_member's_sign": {"agree": 2, "disagree": 0}, "on_each_pair's_order": {"agree": 1, "disagree": 0}, "mean_difference": 0.64, "mean_absolute_difference_as_percent_of_the_mean_size": 0.1, "mean_absolute_difference_in_changes_between_members_as_percent_of_their_mean_size": 23.3}}}, {"quantity": "the mean S 2p₃/₂ binding energy from the valence edge of the first layer, in eV, in layer 1", "methods_and_checks": [{"for": ["Mo (monolayer MoS₂, in a stack of amorphous HfO₂ on monolayer MoS₂)"], "about": "XPS binding energies by ΔSCF in VASP 6.6.1, with plane waves to 420 eV and PAW potentials, in the screened hybrid HSE06, the meta-GGA r²SCAN and the GGA PBEsol, each self-consistent. A binding energy is the total energy with one core electron taken from one atom, less the ground state's, with the atoms held. The valence electrons relax about the hole. The hole is spherical and has no spin, and the other core electrons are frozen, so there are no multiplets, spin–orbit splittings, satellites or widths. The structures were relaxed beforehand in our DFT code's HSE06 with D3(BJ). The runs have the one k-point (¼, ¼, ¼). The electron leaves the cell, and the hole's periodic images are removed by this study's own solution of Komsa and Pasquarello's model, with the layers' calculated optical permittivities. That leaves a lone hole at its nearest interface, with the thick layer on each side going on for ever, and with any layer of under 8.5 Å between them as it is. No layer has free carriers. That model has 0.9 Å of vacuum on each side of the monolayer, which best fitted the calculated potential about holes in such stacks. Each binding energy is calculated as a difference from the same line in a gas, and put on an absolute scale by the measured S 2p₃/₂ at 170.2 eV in H₂S (as given in Jolly, Lawrence Berkeley Laboratory report LBL-2565, 1974). A shift uses no measured value. The valence edge of monolayer MoS₂ is the lone sheet's, at the layer's middle in the clean stack, in each functional's own bands, and a crystal's includes spin–orbit coupling. Its distance from this cell's last filled level is our DFT code's, with r²SCAN's for PBEsol. A measurement from the Fermi level is higher by that level's height over the edge. Against measurements, this study's HSE06 values (r²SCAN's at metals) were off on average by 0.32 eV (28.4%) in 55 shifts of atoms at interfaces or defects (with the right sign in 50 of the 51 of 0.3 eV or more), 0.33 eV (12.1%) in 16 shifts between layers (with the right sign in 16 of the 16 of 0.3 eV or more) and 0.42 eV (42% of a typical shift of 1 eV) in 38 lines counted from another element's or from a metal's Fermi level. Our marks are 25% with nine right signs in ten for each of the first two groups, and 0.5 eV for the third. By those, the first misses. Without GeO₂'s values, whose miss led us to change Ge's PAW file, the first group was 0.29 eV (26.6%) off, and the first misses. 49 more measured values have no calculated one. A measured peak's assignment to a bonding is itself often inferred, and some were measured on another shell, as Ga's and Ge's 3d. As a test of the frozen core, HSE06's shifts between gas molecules were set against all-electron ΔSCF in PySCF: S 2p was, on average over 2 shifts, 0.52 eV (7%) too large. Each value is a layer's mean, in one small model, and atoms of one bonding differ by a few tenths of an eV in a glass. The core is frozen but for the hole."}, {"for": ["W (monolayer WS₂, in a stack of amorphous HfO₂ on monolayer WS₂)"], "about": "XPS binding energies by ΔSCF in VASP 6.6.1, with plane waves to 420 eV and PAW potentials, in the screened hybrid HSE06, the meta-GGA r²SCAN and the GGA PBEsol, each self-consistent. A binding energy is the total energy with one core electron taken from one atom, less the ground state's, with the atoms held. The valence electrons relax about the hole. The hole is spherical and has no spin, and the other core electrons are frozen, so there are no multiplets, spin–orbit splittings, satellites or widths. The structures were relaxed beforehand in our DFT code's HSE06 with D3(BJ). The runs have the one k-point (¼, ¼, ¼). The electron leaves the cell, and the hole's periodic images are removed by this study's own solution of Komsa and Pasquarello's model, with the layers' calculated optical permittivities. That leaves a lone hole at its nearest interface, with the thick layer on each side going on for ever, and with any layer of under 8.5 Å between them as it is. No layer has free carriers. That model has 0.9 Å of vacuum on each side of the monolayer, which best fitted the calculated potential about holes in such stacks. Each binding energy is calculated as a difference from the same line in a gas, and put on an absolute scale by the measured S 2p₃/₂ at 170.2 eV in H₂S (as given in Jolly, Lawrence Berkeley Laboratory report LBL-2565, 1974). A shift uses no measured value. The valence edge of monolayer WS₂ is the lone sheet's, at the layer's middle in the clean stack, in each functional's own bands, and a crystal's includes spin–orbit coupling. Its distance from this cell's last filled level is our DFT code's, with r²SCAN's for PBEsol. A measurement from the Fermi level is higher by that level's height over the edge. Against measurements, this study's HSE06 values (r²SCAN's at metals) were off on average by 0.32 eV (28.4%) in 55 shifts of atoms at interfaces or defects (with the right sign in 50 of the 51 of 0.3 eV or more), 0.33 eV (12.1%) in 16 shifts between layers (with the right sign in 16 of the 16 of 0.3 eV or more) and 0.42 eV (42% of a typical shift of 1 eV) in 38 lines counted from another element's or from a metal's Fermi level. Our marks are 25% with nine right signs in ten for each of the first two groups, and 0.5 eV for the third. By those, the first misses. Without GeO₂'s values, whose miss led us to change Ge's PAW file, the first group was 0.29 eV (26.6%) off, and the first misses. 49 more measured values have no calculated one. A measured peak's assignment to a bonding is itself often inferred, and some were measured on another shell, as Ga's and Ge's 3d. As a test of the frozen core, HSE06's shifts between gas molecules were set against all-electron ΔSCF in PySCF: S 2p was, on average over 2 shifts, 0.52 eV (7%) too large. Each value is a layer's mean, in one small model, and atoms of one bonding differ by a few tenths of an eV in a glass. The core is frozen but for the hole."}], "members": [{"member": "Mo (monolayer MoS₂, in a stack of amorphous HfO₂ on monolayer MoS₂)", "HSE06": 160.77, "r²SCAN": 160.97, "PBEsol": 161.27}, {"member": "W (monolayer WS₂, in a stack of amorphous HfO₂ on monolayer WS₂)", "HSE06": 161.3, "r²SCAN": 161.44, "PBEsol": 161.71}], "agreement": {"margin": 0.1, "all methods": {"on_each_member's_sign": {"agree": 2, "disagree": 0}, "on_each_pair's_order": {"agree": 1, "disagree": 0}}, "r²SCAN against HSE06": {"on_each_member's_sign": {"agree": 2, "disagree": 0}, "on_each_pair's_order": {"agree": 1, "disagree": 0}, "mean_difference": 0.17, "mean_absolute_difference_as_percent_of_the_mean_size": 0.1, "mean_absolute_difference_in_changes_between_members_as_percent_of_their_mean_size": 11.3}, "PBEsol against HSE06": {"on_each_member's_sign": {"agree": 2, "disagree": 0}, "on_each_pair's_order": {"agree": 1, "disagree": 0}, "mean_difference": 0.455, "mean_absolute_difference_as_percent_of_the_mean_size": 0.3, "mean_absolute_difference_in_changes_between_members_as_percent_of_their_mean_size": 17.0}}}]}